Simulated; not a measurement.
{"formula": "Y2Pd4Ga3", "space_group": "Cmce", "property": "orbital make-up of the electronic states", "method": {"name": "r²SCAN, with Löwdin's projections of the states", "program": "our DFT code", "known_error": "In our tests on 61 crystals, our DFT code and VASP agreed within 0.05 eV on a centre and 1 point on a share nine times in ten, but another choice of orbitals often changes a share by 10 to 60% of itself, and typically moves a centre by 0.1 eV, or by 0.3 for an early metal's d and 0.7 for a metal's p."}, "notes": ["Our DFT code projects the states on free atoms' orbitals, made orthogonal by Löwdin's method, and our own script averages over energy, so counts and shares are approximate.", "A shell's centre is the mean energy of the middle 80% of its filled states, over all its element's atoms, and its marks are the means around their 10% and 90% points. Its count includes its share of the bonds, so a formally empty shell has one too.", "Energies are from the Fermi level, and states are counted down to −12 eV, or −17 for Y 4d, Ga 4s and Ga 4p. A shell may have gaps between its marks, so its centre is a mean and needn't be a level. Weight in a distant band can pull a mark far out, and the centre too.", "Densities of states are of both spins, and are converged to about 5%, except beside narrow peaks and in dips. Those at the Fermi level are averaged over about 0.1 eV, so beside a steep edge they take in its tail.", "The rest of the states lies in shells that aren't named, such as most elements' outer s, or in no orbital, as between the atoms. Most metals' empty p shells aren't projected on, so their neighbours' counts and shares take in part of that weight.", "The d shell of Y is wide enough to take in part of the neighbours' states, so its weight in the filled states and at the Fermi level can be too high."], "values": {"filled_shells": {"Y 4d": {"electrons_per_atom": 1.9, "centre_eV": -2.69, "lower_mark_eV": -6.4, "upper_mark_eV": -0.3}, "Pd 4d": {"electrons_per_atom": 9.3, "centre_eV": -3.6, "lower_mark_eV": -4.9, "upper_mark_eV": -2.3}, "Ga 4s": {"electrons_per_atom": 1.1, "centre_eV": -6.98, "lower_mark_eV": -9.0, "upper_mark_eV": -1.9}, "Ga 4p": {"electrons_per_atom": 2.3, "centre_eV": -3.16, "lower_mark_eV": -6.3, "upper_mark_eV": -0.5}}, "states_at_the_fermi_level_per_eV_per_atom": 0.49, "mean_states_per_eV_per_atom_in_ranges_from_the_fermi_level": {"−1.5 to 0 eV": 0.41, "−0.3 to 0 eV": 0.49, "0 to 0.3 eV": 0.46, "0 to 1.5 eV": 0.5}, "shares_at_the_fermi_level_percent": {"Y 4d": 34, "Ga 4p": 30, "Pd 4d": 22, "Ga 4s": 4, "the rest": 10}, "states_at_the_fermi_level_per_eV_per_atom_of_its_element": {"Y 4d": 0.75, "Pd 4d": 0.24, "Ga 4s": 0.055, "Ga 4p": 0.44}}, "structure": {"cell": {"a": 5.547, "b": 15.17, "c": 7.618}, "sites": [["Y", "8f", 0, 0.1095, 0.4162], ["Pd", "8e", 0.25, 0.4386, 0.25], ["Pd", "8f", 0, 0.1823, 0.0183], ["Ga", "4a", 0, 0, 0], ["Ga", "8e", 0.25, 0.2687, 0.25]], "relaxed_in": "r²SCAN", "starting_structure": "a calculated one from the Alexandria database"}, "ground_state": {"method": "r²SCAN", "program": "our DFT code", "energy_above_hull_meV_per_atom": 0, "magnetic_order": "none"}, "notes_on_the_results": {"notes": ["Within 1.5 eV of the Fermi level the density of states, per eV and atom and averaged over about 0.1 eV, is highest (0.63) at the upper end of that range. Within 1.5 eV of the Fermi level it is lowest (0.26) at −1.05 eV."]}, "run_times": {"this_property": ["Our DFT code, r²SCAN single point with density of states (18 atoms, 245 k-points, 1,521-point k-mesh for the density of states): 1.9 min on 16 vCPUs (Intel Xeon)."]}}